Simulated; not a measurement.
{"formula": "Ge2TeSe", "space_group": "R3m", "property": "point defect", "of": {"defect": "Te vacancy"}, "method": {"name": "r²SCAN+rVV10 supercell at one k-point, searched from several starting structures in PBEsol, corrected for its size, and set against HSE06's band edges", "program": "VASP 6.6.1, with our DFT code for the band edges and the permittivity, and pydefect 0.10.1 for the correction", "known_error": "Seven anion vacancies' levels were 0.6 eV from measured ones on average; formation energies were 0.5 eV off for Schottky and Frenkel pairs, nearly all in halides, and a like calculation of neutral oxygen vacancies was 0.8 eV off."}, "notes": ["Charges from +2 to −2 were calculated, in a supercell of 48 atoms whose images lie 11.4 Å apart. There, at one mean-value k-point, away from Γ, VASP relaxed 15 defect structures with PBEsol, and then, with r²SCAN+rVV10, the best at each charge that the defect held. A relaxation stops, often at its first step in the second functional, once it is predicted to gain under 4 meV more in the first or 8 meV in the second, and that gain is counted. One that runs out of steps may have up to 50 meV left. The size correction (after Kumagai and Oba) uses a static permittivity of 16 to 26 by axis.", "Only the nearest neighbours are listed, so longer bonds may be left out.", "The remaining notes are on the crystal's structure and ground state.", "With spin–orbit coupling a gap in r²SCAN+rVV10 is usually too narrow, so it needn't be nearer the real one than the gap without."], "caution": "Some of these results are doubtful; see the notes after them.", "values": {"host_band_gap_eV": 0.45, "stable_charges": [0, -1, -2], "transition_levels": [{"charges": "0/-1", "above_valence_band_eV": 0.01, "below_conduction_band_eV": 0.44, "kind": "shallow acceptor"}, {"charges": "-1/-2", "above_valence_band_eV": 0.04, "below_conduction_band_eV": 0.41, "kind": "shallow acceptor"}], "formation_energy_with_fermi_level_at_valence_band_top_eV": {"0": 1.48, "-1": 1.49, "-2": 1.53}, "formation_energy_with_fermi_level_in_mid_gap_eV": 1.08, "growth_for_these_energies": {"favours_the_defect": "most", "chemical_potentials_from_elements_at_0_K_eV": {"Te": -0.14}, "in_equilibrium_with": ["the phases into which the crystal would decompose, in its place", "elemental Ge", "solid GeTe from Alexandria"]}, "opposite_growth": {"chemical_potentials_from_elements_at_0_K_eV": {"Te": -0.07}, "in_equilibrium_with": ["the phases into which the crystal would decompose, in its place", "solid GeSe from Alexandria", "solid GeTe from Alexandria", "solid GeSe₂ from the Materials Project"], "adds_to_formation_energy_eV": 0.06}}, "structure": {"cell": {"a": 3.941, "c": 23.933}, "sites": [["Ge", "3a", 0, 0, 0], ["Ge", "3a", 0, 0, 0.17], ["Te", "3a", 0, 0, 0.5681], ["Se", "3a", 0, 0, 0.3864]], "relaxed_in": "r²SCAN+rVV10", "starting_structure": "a calculated one from the Alexandria database"}, "ground_state": {"method": "r²SCAN+rVV10", "program": "our DFT code", "energy_above_hull_meV_per_atom": 85, "magnetic_order": "none"}, "notes_on_the_results": {"notes": ["Aligned by the mean electrostatic potential, HSE06's valence-band top lies 0.04 eV below r²SCAN+rVV10's, and its conduction-band bottom 0.15 eV above r²SCAN+rVV10's, whose gap is 0.26 eV with the supercell's settings. These values leave out spin–orbit coupling, which narrows the ground state's gap by 0.14 eV. Unless it is said below, a deep level stays put while those edges move, so its depth changes by that edge's shift.", "The level (0/−1) is shallow: no deeper state of its hole was found by a search that began in PBEsol, and a hydrogen-like model with a calculated band mass of 0.4 free-electron masses binds it by roughly 0.011 eV. The level (−1/−2) is shallow: no deeper state of its hole was found by a search that began in PBEsol, and a hydrogen-like model with a calculated band mass of 0.4 free-electron masses binds it by roughly 0.044 eV.", "At a charge of −2, one Ge atom nearby moves 2.2 Å, and then has 1 Se at 2.56 Å and 3 Ge at 2.58 to 2.77 Å, while one other Ge atom moves 1.3 Å towards the site.", "At a charge of 0 it or the atoms near it can rearrange, but the best such structure that was found misses being stable by 0.34 eV where it comes nearest: one Ge atom nearby moves 2.4 Å, and then has 1 Se at 2.52 Å and 2 Ge at 2.58 to 2.61 Å.", "These energies put the crystal 85 meV per atom above its competing phases of other formulas, so it is taken as level with them, which narrows the chemical potentials' range or fixes them.", "At a charge of 0 at least one starting structure didn't settle, or rearranged the whole cell, and is left out.", "With the Fermi level at the valence-band top, the formation energy is 2.48 eV at a charge of +2 and 2.10 eV at +1. By these runs those charges are never stable, and in a larger cell the defect may not keep them.", "No growth is in equilibrium with so unstable a crystal. Its own atoms' chemical potentials are on average 0.09 eV higher than those that are used, and one element's may be many times that, which would shift the formation energies, but not the levels.", "The remaining notes are on the crystal's structure and ground state.", "Another structure of this formula, one from the Materials Project in space group R-3m, whose strongest bonds, judged by their lengths, form a three-dimensional network, lies 11 meV per atom below the crystal.", "In r²SCAN+rVV10, a gap as narrow as this crystal's is often half the real one, or less."]}, "run_times": {"this_property": ["Our DFT code, r²SCAN single point, 2 runs (4 atoms): 5 s (100 k-points) and 7 s (432 k-points) on 4 vCPUs (AMD EPYC).", "Our DFT code, r²SCAN single point with band energies, 6 runs (4 atoms, 256 k-points): from 6 s (bands at 23 k-points) to 10 s (bands at 152 k-points) on 4 vCPUs (AMD EPYC), summing to 45 s.", "Our DFT code, HSE06 single point with band energies (4 atoms, 196 k-points, bands at 6 k-points): 80 s on 16 vCPUs (AMD EPYC).", "Our DFT code, r²SCAN DFPT Γ-point phonons, permittivity and Born charges with their ground state (4 atoms, 256 k-points, 864-point k-mesh for the density and further k-points of its own for the field's response): 37 s on 16 vCPUs (AMD EPYC).", "pydefect, finite-size charge corrections, 15 runs: 2 to 5 s each on 4 vCPUs (AMD EPYC), summing to 37 s.", "Its runs, timed or not, include those on the perfect crystal, and any on an element, but not those behind its hull of competing phases."]}}